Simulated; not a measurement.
{"series": "Scattering at PtSi(010), with about 8 annealed adsorbed atoms on each nm²", "what_changes": "the element", "about": "These values are gathered from the members' own records, and the series may have further members that aren't given here. A pair of members is compared in the methods that have both. The methods disagree on it if two put it in opposite orders, each by more than any stated margin, and it's otherwise too close to tell if one is within that margin. Signs are counted likewise. A percentage is null where the mean size is within the margin. Agreement between methods doesn't show that they're right.", "quantities": [{"quantity": "drift_lost", "methods_and_checks": ["Plane-wave PAW DFT in the DFT code gave the probabilities with which the face reflects each Bloch state at the Fermi level of a half-infinite crystal into each other one. Boltzmann's equation then gave what that costs a current along the face, with the crystal's own band velocities and one mean free path for all states. Nothing is fitted. Structures were relaxed in r²SCAN (with rVV10 under a sheet), in cells about 1 nm wide, but for steps and ordered layers. A learned potential first relaxed any defects and roughness, and annealed or melted any cover that was laid at random, which may have ordered. All methods share those structures. Faces and their endings were chosen by their geometry, and not by their energies. drift_lost is 0 for a face that keeps every electron's velocity along it, and 1 for a diffuse one, and it passes 1 where electrons are turned back. One minus it is the specularity that gives a thick film the same resistivity under Fuchs' boundary condition on this crystal's own Fermi surface. That isn't the one that the free-electron formula would fit, nor the share that keeps its wavevector. The added resistivity times the thickness is for one such face on a film that is much thicker than the mean free path, and doesn't depend on that path. Both are means over the current's directions in the face, unless one is named. A point defect's cross-section is the rise in drift_lost over the flat bare face's, times the area for each defect. The atoms are frozen. Left out are roughness on scales beyond the cell, any conduction by surface states or by a covering layer itself, collisions while an electron lingers at the face, and a thin film's own quantised bands. This method missed its lab check. The main method differed from 14 measured rises in resistivity of thin single-crystal films, of 6 elemental metals, by a factor of 1.8 on average (all too low), with a guessed roughness or cover and the other face diffuse. In the one magnet it was over fourfold too low. It differed from 12 measured effects of covering or roughening a face by a factor of 2.0 on average, and on differences between one metal's covers did hardly better than predicting none. Nearly all of those measurements are from one laboratory. No compound has a firm check. Earlier calculations of scattering at faces missed too. For adsorbates in eight small cells, a cutoff of 570 eV, a thicker slab and a denser self-consistent mesh each moved drift_lost by at most 1.5%, four times the summed k-points by at most 3% (but one bare face's by 7%), and a deeper and finer relaxation by at most 6%. Cells 1.5 times as wide moved it by at most 3% for four rough faces and by +13% for an oxidised one, and raised four lone adsorbates' cross-sections by 0 to 23%. A smearing of 0.2 eV can itself change a face's reflections. Quantum wave packets, in tight-binding models fitted to DFT, were run on wide unrelaxed films 4 to 10 nm thick, with a lifetime of 15 fs. Their rise over the bulk's resistivity was the following multiple of this model's for the same finite film: 1.07 to 1.4 for rough Cu(111) and Cu(100), 1.4 to 1.6 for rough Rh(111), 1.6 to 2.4 for rough Mo(100), 0.8 to 0.9 for flat Cu(111), 1.2 to 1.3 for flat Rh(111), and 1.6 to 1.9 for flat Mo(100). On flat Cu(100) they gave a rise of 2 to 4%, where this model gives under 0.5%."], "members": [{"member": "flat and bare", "r²SCAN": 0.306, "PBEsol": 0.293, "LAK": 0.319, "PBEsol+SOC": 0.315}, {"member": "about 8 O atoms on each nm², laid at random and annealed", "note": "Its two samples' drift_lost differs by 0.10.", "r²SCAN": 0.639, "PBEsol": 0.616, "LAK": 0.645, "PBEsol+SOC": 0.639}], "agreement": {"margin": 0.02, "all methods": {"on_each_member's_sign": {"agree": 2, "disagree": 0}, "on_each_pair's_order": {"agree": 1, "disagree": 0}}, "PBEsol against r²SCAN": {"on_each_member's_sign": {"agree": 2, "disagree": 0}, "on_each_pair's_order": {"agree": 1, "disagree": 0}, "mean_difference": -0.018, "mean_absolute_difference_as_percent_of_the_mean_size": 3.8, "mean_absolute_difference_in_changes_between_members_as_percent_of_their_mean_size": 3.0}, "LAK against r²SCAN": {"on_each_member's_sign": {"agree": 2, "disagree": 0}, "on_each_pair's_order": {"agree": 1, "disagree": 0}, "mean_difference": 0.0095, "mean_absolute_difference_as_percent_of_the_mean_size": 2.0, "mean_absolute_difference_in_changes_between_members_as_percent_of_their_mean_size": 2.1}, "PBEsol+SOC against r²SCAN": {"on_each_member's_sign": {"agree": 2, "disagree": 0}, "on_each_pair's_order": {"agree": 1, "disagree": 0}, "mean_difference": 0.0045, "mean_absolute_difference_as_percent_of_the_mean_size": 1.0, "mean_absolute_difference_in_changes_between_members_as_percent_of_their_mean_size": 2.7}}}]}